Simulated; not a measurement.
{"formula": "CuNbO3Cl", "space_group": "P-1", "property": "band gap", "method": {"name": "HSE06, without phonons or spin–orbit coupling", "program": "dft", "known_error": "In our tests on nine magnetic oxides of copper, HSE06's gap was always wider than the measured one, by 1.4 eV on average."}, "notes": ["HSE06's band edges were sought on its k-mesh, at points where the ground state's bands lie at or near their edges, and where its own levels pointed to a narrower gap. So a place that symmetry doesn't fix is usually taken from those bands, and is only rough.", "Excitations within a partly filled d shell can absorb light far below this gap.", "Coordinates of k are in the reciprocal axes of the conventional cell.", "The remaining notes are on the crystal's structure and ground state.", "r²SCAN can choose the wrong magnetic order, or give one to a crystal that really has none."], "values": {"band_gap_eV": 3.15, "gap_type": "indirect", "valence_top_at": "zone-boundary point k = (0, 0.5, 0.5)", "conduction_bottom_at": "zone-boundary point k = (0, 0.5, 0)", "least_direct_gap_eV": 3.22, "least_direct_gap_at": "near k = (0.01, 0.42, 0.17)", "sizes_of_the_largest_moments_within_atomic_spheres_μB": {"Cu": 0.74}}, "structure": {"cell": {"a": 3.848, "b": 6.664, "c": 7.54, "alpha": 65.05, "beta": 80.29, "gamma": 89.37}, "sites": [["Cu", "2i", 0.16, 0.2195, 0.3454], ["Nb", "2i", 0.2002, 0.8093, 0.1793], ["O", "2i", 0.1327, 0.9099, 0.3781], ["O", "2i", 0.1654, 0.5169, 0.3169], ["O", "2i", 0.2757, 0.1305, 0.9068], ["Cl", "2i", 0.3043, 0.701, 0.8567]], "relaxed_in": "r²SCAN", "starting_structure": "a calculated one from the Open Quantum Materials Database"}, "ground_state": {"method": "r²SCAN", "program": "dft", "energy_above_hull_meV_per_atom": 58, "band_gap_eV": 1.06, "magnetic_order": "antiferromagnetic"}, "run_times": {"this_property": ["HSE06 single point with band energies (12 atoms, 48 k-points, bands at 6 k-points, spin-polarised): 86 s on 16 vCPUs (Intel Xeon)."]}}